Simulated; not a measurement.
{"formula": "Mn5Si3", "space_group": "I4mm", "property": "magnetic ground state among collinear orders", "method": {"name": "r²SCAN", "program": "dft", "known_error": "On metals of V to Ni other than oxides and halides in our tests, it told rightly whether a magnet has a net moment or is an antiferromagnet in 82 of 96, made strong magnets' net moments 14% too large on average, and gave moments to 13 of 22 that have no magnetic order. Its competing phases and elements may have used any of our builds. Put on one zero, their energies agreed within 0.13 meV per atom in nine of ten, but about one magnetic run in fifty ended in another state."}, "notes": ["The moments are spins alone, and a site's is that within a sphere whose radius is about 0.4 of its atom's shortest bond.", "A label such as Mn1 counts that element's sites, in the structure's order.", "Plain r²SCAN's moments in the antiferromagnetic metals that we tested were about right where the measured ones are large, but 1 to 2 μB too high where those are about 2 μB or less. Plain r²SCAN also gives moments, small or large, to many metals that have no magnetic order."], "caution": "Some of these results are doubtful; see the notes after them.", "values": {"magnetic_order": "antiferromagnetic", "kind_of_order_is_decided_in_this_method": true, "net_moment_μB_per_formula_unit": 0.0, "site_moments_μB": {"Mn1": [2.94, -2.94], "Mn2": [2.56, -2.56], "Si2": [0.03, -0.03]}, "list_of_orders": [{"order": "the ground state's order (spins opposed in all of the Mn1–Mn2 pairs at 2.50 Å and none at 2.62 Å)", "energy_meV_per_magnetic_atom": -36}, {"order": "spins opposed in half of the Mn1–Mn2 pairs at 2.50 Å and half at 2.62 Å", "energy_meV_per_magnetic_atom": -1.7}, {"order": "parallel spins", "energy_meV_per_magnetic_atom": 0}, {"order": "spins opposed in all of the Mn1–Mn2 pairs at 2.50 Å and all at 2.62 Å", "energy_meV_per_magnetic_atom": 2.9}]}, "structure": {"cell": {"a": 5.178, "c": 7.163}, "sites": [["Mn", "2a", 0, 0, 0], ["Mn", "8c", 0.2466, 0.2466, 0.2654], ["Si", "2a", 0, 0, 0.5201], ["Si", "4b", 0, 0.5, 0.0201]], "relaxed_in": "r²SCAN", "starting_structure": "a calculated one from the Alexandria database"}, "ground_state": {"method": "r²SCAN", "program": "dft", "energy_above_hull_meV_per_atom": 139}, "notes_on_the_results": {"notes": ["By their coarse meshes of k-points, the list's energies can be several meV off.", "The crystal's relaxation began in space group Im-3m with 8 atoms in the primitive cell, and didn't keep that symmetry.", "The crystal lies 139 meV per atom above another structure of this formula, a measured one (COD 9016260) in space group P6_3/mcm.", "Spins are opposed in all of the Mn1–Mn2 pairs at 2.50 Å and in none of the Mn2–Mn2 pairs at 2.55 Å. The spins form (001) layers 1.7 to 1.9 Å apart, two up and two down. In the usual cubic axes of the undistorted crystal, they are (100) layers.", "This is the lowest state found from 30 collinear starts. The list's distances and energies, per Mn, are from rougher runs with fewer k-points, on one structure close to the final one. With the two compared states relaxed and with the full k-points, this state lies 89 meV per Mn below the state whose large Mn spins are parallel. In the list, the lowest state with parallel spins has a net 10.8 μB per formula unit, and the compared run has 1.0. The list leaves out further states, from +28 up.", "A start with parallel spins that is relaxed from this order's structure ends 5.1 meV per Mn above it. So the larger difference holds a change of structure, and isn't only a coupling of the spins."]}}